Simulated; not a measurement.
{"formula": "CuMgPuSe3", "space_group": "P2_1/m", "property": "magnetic ground state among collinear orders", "method": {"name": "r²SCAN", "program": "dft", "known_error": "On compounds of Ce, Yb and the actinides in our tests, it told rightly whether a magnet has a net moment or is an antiferromagnet in 29 of 41, and gave moments to 30 of 43 that have no magnetic order."}, "notes": ["The moments are spins alone, and a site's is that within a sphere whose radius is about 0.4 of its atom's shortest bond.", "A label such as Se1 counts that element's sites, in the structure's order.", "The values with spin–orbit coupling rest on a further run, with no atom moved and the spins started along c. All the others leave it out. A small change in an actinide's spin doesn't show that the coupling matters little.", "A partly filled 5f shell has several states in r²SCAN, and a calculation can end in one that is up to 0.1 eV per atom above the lowest, with another gap and another ranking of the magnetic orders.", "The moments on plutonium are the spins alone, without the orbital moment, which opposes the spin and is usually as large or larger. The real moments on plutonium, and their order, may be quite different, or they may vanish. With five 5f electrons plutonium's real moment is about 1 μB at most, and with six it is zero, so a larger spin here doesn't mean a larger real moment.", "r²SCAN puts the filled 5f levels of plutonium too high and the empty ones too low, so the real gap may be much wider than r²SCAN's.", "The ground state's two gaps alone don't show whether spin–orbit coupling has inverted the bands."], "caution": "Some of these results are doubtful; see the notes after them.", "structure": {"cell": {"a": 8.051, "b": 3.936, "c": 8.618, "beta": 102.57}, "sites": [["Cu", "2e", 0.0767, 0.25, 0.0715], ["Mg", "2e", 0.6594, 0.25, 0.6618], ["Pu", "2e", 0.182, 0.25, 0.7333], ["Se", "2e", 0.1014, 0.25, 0.361], ["Se", "2e", 0.5745, 0.25, 0.3418], ["Se", "2e", 0.7584, 0.25, 0.9873]], "relaxed_in": "r²SCAN", "starting_structure": "a calculated one from the Alexandria database"}, "values": {"magnetic_order": "ferromagnetic", "kind_of_order_is_decided_in_this_method": false, "net_moment_μB_per_formula_unit": 5.0, "magnetisation_T": 0.44, "site_moments_μB": {"Pu": 4.86, "Se1": -0.04, "Se2": -0.05, "Se3": -0.03}, "with_spin_orbit": {"sizes_of_spin_moments_μB": {"Pu": 4.69}, "net_spin_moment_μB_per_formula_unit": 4.86}, "without_it_on_the_same_k_points": {"sizes_of_spin_moments_μB": {"Pu": 4.86}, "net_spin_moment_μB_per_formula_unit": 5.0}, "list_of_orders": [{"order": "spins opposed in none of the Pu–Pu pairs at 3.94 Å, none at 4.85 Å, none at 6.28 Å and all at 6.40 Å", "energy_meV_per_magnetic_atom": -0.7}, {"order": "parallel spins", "energy_meV_per_magnetic_atom": 0}, {"order": "spins opposed in none of the Pu–Pu pairs at 3.94 Å, all at 4.85 Å, none at 6.28 Å and none at 6.40 Å", "energy_meV_per_magnetic_atom": 0.6}, {"order": "spins opposed in none of the Pu–Pu pairs at 3.94 Å, all at 4.85 Å, none at 6.28 Å and all at 6.40 Å", "energy_meV_per_magnetic_atom": 2.1}, {"order": "spins opposed in all of the Pu–Pu pairs at 3.94 Å, half at 4.85 Å, half at 6.28 Å and half at 6.40 Å", "energy_meV_per_magnetic_atom": 13.6}]}, "ground_state": {"method": "r²SCAN", "program": "dft", "energy_above_hull_meV_per_atom": 15}, "notes_on_the_results": {"notes": ["By their coarse meshes of k-points, the list's energies can be several meV off.", "The magnetic order is undecided, since the lowest states are too close to rank with confidence. One of them has opposed spins and no net moment, and the values are for another.", "This is the lowest state found from ten collinear starts. The list's distances and energies, per Pu, are from rougher runs with fewer k-points, on the structure relaxed from parallel spins. With the full k-points, and relaxed only where that promised a gain, the best other state lies within 0.1 meV per Pu of it. The gap depends on the order: in r²SCAN and on the same k-points, another state, with opposed spins and no net moment, has a gap that is 0.06 eV wider. The list leaves out further states, from +2.1 up."]}}